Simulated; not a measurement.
{"material": "amorphous SiO₂/largely crystalline HfO₂ with an oxide layer of 75% Sr and 25% Ti", "family": "dipole layers between amorphous silica and largely crystalline hafnia", "design": {"dopant": "Ti", "codopant": "Sr", "share": 75}, "added_cations_1e14_per_cm2": {"Sr": 5.44, "Ti": 1.81}, "method": "Learned potentials made this structure. NEP89 quenched the two films, and PET-MAD relaxed them, and then, with every mass set to 25 u, melted the middle of the stack at 5000 K, held it at 3200 K for 4.5 ps, cooled it to 1400 K in 9 ps and then to 100 K, and relaxed it. r²SCAN at 500 eV (PAW, Γ point, dipole correction) then relaxed it for up to 12 steps, towards 0.12 eV/Å. Atoms tagged 0 stayed where the potentials put them, and those tagged 2 moved as one body. The undoped stacks' and crystalline oxides' values were calculated beforehand in the DFT code, with the same PAW files. A threshold shift is the vacuum step of a blank, which is the same stack with a layer of HfO₂, less this stack's.", "check_against_measurements": "This method missed its check: for six elements, differences between mean shifts were 0.32 V off, where 0.25 was allowed and predicting no change gives 0.44. That supports a large change's direction, and not its size. The other quantities are unchecked. Measured with Sr alone, in other stacks: the most negative of five caps of unknown dose (Kirsch et al., Applied Physics Letters, 2008), whose shifts were 0.25 to 0.6 V in size (Sivasubramani et al., VLSI Symposium 2007). Measured with Ti alone, in other stacks: about +0.25 V for 1 nm of its oxide (Maeng et al., Applied Physics Letters 96, 082905, 2010).", "limits": "There is no silicon channel, gate metal or fixed charge, and the layer was put at the interface by hand. The potentials have no explicit long-range electrostatics. PET-MAD's energies favour large dipoles more than r²SCAN's do, so it probably exaggerates differences between layers. The slab's free faces can set its gap. The melt's height is fixed by an assumed volume for each oxide, which the added thickness mostly repeats.", "note": "This is one small glass. Its step scatters from glass to glass by 0.6 to 1.2 V, depending on the layer, so only the mean of many is a prediction. A state's shares are as the DFT code divides it among the atoms, and another division would give other shares.", "zero_of_the_shifts": "The blank only adds HfO₂ to HfO₂, which should shift nothing, yet its vacuum step lies 0.26 ± 0.05 V from that of the stack with no layer, for an unknown cause. So the zero of these shifts is unsure by about that much, and those from the blank were mostly more negative than the measured ones.", "threshold_shift_of_all_cells_V": {"mean": -0.927, "standard_error": 0.08, "cells": 128, "mean_from_the_stack_with_no_layer": -0.662}, "r2SCAN": {"vacuum_step_hafnia_less_silica_eV": -2.848, "slab_gap_eV": 2.908, "highest_filled_state_shares": {"O": 0.94, "Si": 0.05, "Hf": 0.0, "Sr": 0.01, "Ti": 0.0}, "lowest_empty_state_shares": {"O": 0.39, "Si": 0.0, "Hf": 0.59, "Sr": 0.0, "Ti": 0.01}, "threshold_shift_V": 1.204, "largest_force_left_eV_per_angstrom": 0.245, "dopants": {"Sr": {"effective_coordination_number": 5.07, "oxygen_bond_angstrom": 2.522, "share_of_its_oxygens_on_Si": 0.44, "share_of_its_oxygens_on_Hf": 0.52}, "Ti": {"effective_coordination_number": 3.92, "oxygen_bond_angstrom": 1.839, "share_of_its_oxygens_on_Si": 0.12, "share_of_its_oxygens_on_Hf": 0.62}}, "Si_O_Si_bridges": 44, "oxygens_on_one_Si": 8, "O_O_bonds": 0}, "structure_from_the_learned_potentials": {"cell_angstrom": [10.5, 10.5, 29.0], "elements": "O Si Si O O Si Si O O Si O O Si O O O O O Si O O O O O O O O O Si O O Si O O O Si Si O O O Si O O O Si O O Si O O Si Si Si O Si O O O O Si O O Si Si Si O Si Si O O O O O O Hf O Hf Hf O O O O Hf Hf O Hf O O O O O O Hf Hf O O Hf Hf O O Hf O O Hf Hf O O O O Hf Hf O O Hf O O Hf O O O O O Hf O O Hf O Hf O Hf O O O O Hf O O O Hf O O O O Hf O Sr Sr O Sr Ti O Ti O Sr Sr O O O O O O Sr", "tags": "011101000001011010001111010101010000000011110111101000111001010111011001112211222121221112221211221122122221111211211122121212111222221211221121111111111111111111", "positions_angstrom": [[0.079, 10.281, 7.629], [7.897, 2.787, 11.65], [5.833, 6.1, 9.952], [0.984, 3.697, 9.798], [1.404, 2.57, 7.425], [6.837, 3.455, 9.042], [5.028, 10.358, 6.993], [2.867, 2.865, 5.315], [10.083, 4.404, 7.649], [9.795, 4.608, 6.037], [2.537, 8.238, 8.397], [8.089, 3.081, 10.04], [1.362, 2.436, 5.804], [8.553, 8.121, 11.327], [4.395, 0.73, 10.843], [9.0, 10.304, 5.47], [3.966, 8.668, 10.646], [5.268, 10.115, 8.572], [1.043, 3.939, 8.225], [8.203, 4.44, 5.686], [8.502, 9.238, 9.065], [5.719, 6.177, 11.534], [1.071, 2.056, 11.709], [0.423, 8.78, 10.046], [4.459, 1.349, 6.69], [10.326, 10.076, 12.193], [0.972, 0.906, 5.413], [2.971, 2.378, 13.98], [0.024, 10.211, 5.992], [0.176, 4.662, 12.231], [4.045, 9.175, 6.46], [5.342, 1.974, 11.12], [6.815, 3.069, 7.469], [0.403, 8.743, 5.47], [2.076, 5.134, 7.83], [9.358, 0.05, 8.681], [3.682, 5.298, 8.052], [0.218, 3.483, 5.277], [10.279, 6.094, 5.587], [7.656, 1.917, 5.35], [3.613, 3.551, 13.069], [1.755, 6.105, 13.794], [7.67, 4.005, 12.65], [4.865, 2.928, 12.334], [0.621, 7.326, 6.21], [4.271, 5.608, 9.548], [6.792, 1.597, 11.712], [4.914, 9.811, 10.176], [6.444, 9.61, 10.795], [2.228, 7.192, 6.0], [10.137, 8.604, 11.435], [4.264, 2.882, 6.161], [7.805, 0.562, 6.215], [8.265, 0.832, 7.76], [10.289, 1.073, 11.51], [5.524, 2.789, 9.735], [6.755, 5.045, 9.152], [6.435, 10.212, 6.211], [4.238, 3.925, 7.418], [0.263, 6.061, 13.169], [4.31, 6.599, 7.298], [1.457, 6.446, 10.098], [3.308, 7.849, 7.009], [1.176, 3.664, 11.377], [1.179, 7.63, 9.098], [9.89, 0.879, 9.957], [7.058, 3.302, 5.898], [7.482, 8.597, 10.122], [2.652, 4.12, 11.883], [5.545, 3.432, 5.282], [0.199, 7.421, 7.795], [9.18, 1.974, 12.266], [9.644, 7.273, 20.078], [6.933, 8.098, 15.272], [4.217, 3.717, 22.197], [0.335, 3.72, 23.672], [5.924, 8.917, 19.551], [3.209, 7.384, 18.304], [5.632, 5.472, 21.715], [3.103, 5.467, 21.909], [2.777, 0.216, 23.72], [7.2, 0.125, 19.884], [6.88, 1.966, 23.298], [0.11, 5.495, 19.588], [8.354, 5.468, 21.91], [6.881, 8.966, 23.298], [1.526, 6.944, 19.317], [6.815, 7.034, 19.197], [7.628, 3.936, 16.214], [8.026, 7.216, 23.722], [5.586, 3.72, 23.67], [5.63, 1.97, 21.712], [3.286, 3.485, 18.483], [1.632, 8.965, 23.299], [9.826, 1.985, 17.944], [2.285, 1.627, 18.851], [1.631, 5.466, 23.3], [4.218, 7.218, 22.199], [2.551, 6.845, 16.52], [2.193, 9.288, 18.577], [1.631, 1.966, 23.298], [0.336, 0.22, 23.671], [5.145, 0.194, 16.14], [9.468, 3.717, 22.198], [9.468, 7.219, 22.198], [0.335, 7.222, 23.674], [0.381, 1.971, 21.714], [0.312, 1.508, 14.69], [10.029, 0.222, 19.928], [2.541, 5.222, 15.415], [5.657, 5.515, 19.652], [3.104, 8.966, 21.91], [4.176, 5.456, 18.275], [8.386, 3.55, 17.945], [8.027, 0.216, 23.72], [1.508, 4.024, 19.238], [8.551, 0.209, 18.244], [4.5, 3.608, 20.124], [2.776, 7.214, 23.722], [3.103, 1.969, 21.909], [9.619, 3.657, 20.088], [8.353, 8.968, 21.91], [3.589, 0.201, 17.777], [2.777, 3.716, 23.723], [4.605, 8.835, 17.95], [9.467, 0.218, 22.197], [2.266, 0.632, 16.316], [5.965, 1.834, 19.602], [4.609, 0.189, 19.894], [4.216, 0.218, 22.197], [5.585, 0.222, 23.67], [0.382, 5.472, 21.715], [8.353, 1.968, 21.908], [5.585, 7.22, 23.673], [0.454, 8.8, 19.5], [0.382, 8.97, 21.714], [7.137, 9.221, 17.854], [8.273, 0.09, 16.069], [6.882, 5.466, 23.299], [5.632, 8.97, 21.715], [4.419, 7.314, 20.106], [7.259, 1.78, 18.008], [8.027, 3.716, 23.722], [0.504, 2.123, 19.577], [0.286, 7.53, 12.438], [3.228, 6.743, 11.63], [9.319, 3.48, 14.399], [9.54, 5.254, 17.951], [7.246, 6.376, 13.264], [6.672, 9.657, 16.087], [6.595, 7.451, 9.421], [1.766, 2.19, 15.356], [3.271, 3.562, 16.491], [0.14, 9.842, 15.444], [8.262, 7.103, 17.175], [9.9, 9.091, 17.82], [6.889, 3.956, 19.257], [4.078, 4.731, 14.098], [4.682, 2.003, 18.035], [9.526, 6.012, 14.175], [1.004, 3.955, 15.472], [5.528, 2.618, 15.714]]}, "structure_after_r2SCAN": {"cell_angstrom": [10.5, 10.5, 29.0], "elements": "O Si Si O O Si Si O O Si O O Si O O O O O Si O O O O O O O O O Si O O Si O O O Si Si O O O Si O O O Si O O Si O O Si Si Si O Si O O O O Si O O Si Si Si O Si Si O O O O O O Hf O Hf Hf O O O O Hf Hf O Hf O O O O O O Hf Hf O O Hf Hf O O Hf O O Hf Hf O O O O Hf Hf O O Hf O O Hf O O O O O Hf O O Hf O Hf O Hf O O O O Hf O O O Hf O O O O Hf O Sr Sr O Sr Ti O Ti O Sr Sr O O O O O O Sr", "tags": "011101000001011010001111010101010000000011110111101000111001010111011001112211222121221112221211221122122221111211211122121212111222221211221121111111111111111111", "positions_angstrom": [[0.079, 10.281, 7.629], [7.705, 2.581, 11.814], [5.822, 6.031, 9.981], [0.909, 3.688, 9.8], [1.404, 2.57, 7.425], [6.828, 3.28, 9.065], [5.028, 10.358, 6.993], [2.867, 2.865, 5.315], [10.083, 4.404, 7.649], [9.795, 4.608, 6.037], [2.537, 8.238, 8.397], [7.968, 2.917, 10.227], [1.362, 2.436, 5.804], [8.588, 8.06, 11.31], [4.283, 0.517, 10.848], [9.0, 10.304, 5.47], [4.089, 8.435, 10.535], [5.268, 10.115, 8.572], [1.043, 3.939, 8.225], [8.203, 4.44, 5.686], [8.529, 9.21, 9.05], [5.699, 6.136, 11.558], [0.816, 2.143, 11.8], [0.459, 8.751, 10.082], [4.459, 1.349, 6.69], [10.36, 10.009, 12.217], [0.972, 0.906, 5.413], [3.288, 2.169, 13.731], [0.024, 10.211, 5.992], [0.006, 4.726, 12.248], [4.045, 9.175, 6.46], [5.212, 1.799, 10.949], [6.815, 3.069, 7.469], [0.403, 8.743, 5.47], [2.076, 5.134, 7.83], [9.358, 0.05, 8.681], [3.682, 5.298, 8.052], [0.218, 3.483, 5.277], [10.279, 6.094, 5.587], [7.656, 1.917, 5.35], [3.642, 3.467, 12.821], [1.751, 6.031, 13.874], [7.583, 3.744, 12.899], [4.647, 3.126, 11.663], [0.621, 7.326, 6.21], [4.261, 5.579, 9.55], [6.491, 1.507, 11.912], [4.931, 9.673, 10.126], [6.476, 9.544, 10.742], [2.228, 7.192, 6.0], [10.161, 8.541, 11.452], [4.264, 2.882, 6.161], [7.805, 0.562, 6.215], [8.265, 0.832, 7.76], [10.18, 1.006, 11.554], [5.603, 2.318, 9.487], [6.684, 4.85, 9.312], [6.435, 10.212, 6.211], [4.238, 3.925, 7.418], [0.254, 6.034, 13.286], [4.31, 6.599, 7.298], [1.435, 6.435, 10.124], [3.308, 7.849, 7.009], [0.998, 3.716, 11.381], [1.189, 7.61, 9.097], [9.86, 0.848, 9.988], [7.058, 3.302, 5.898], [7.525, 8.521, 10.091], [2.426, 4.139, 11.981], [5.545, 3.432, 5.282], [0.199, 7.421, 7.795], [8.946, 1.662, 12.371], [10.078, 6.847, 19.877], [7.098, 7.733, 15.079], [4.676, 3.28, 21.98], [0.794, 3.283, 23.455], [6.371, 8.488, 19.315], [3.655, 7.0, 18.144], [6.091, 5.035, 21.498], [3.562, 5.03, 21.692], [3.236, -0.221, 23.503], [7.63, -0.317, 19.666], [7.339, 1.529, 23.081], [0.535, 5.079, 19.368], [8.813, 5.03, 21.693], [7.34, 8.529, 23.081], [1.946, 6.523, 19.095], [7.246, 6.594, 18.929], [7.943, 3.602, 16.151], [8.485, 6.779, 23.505], [6.045, 3.283, 23.453], [6.088, 1.533, 21.495], [3.706, 3.108, 18.249], [2.091, 8.528, 23.082], [10.24, 1.567, 17.734], [2.719, 1.224, 18.654], [2.09, 5.029, 23.083], [4.677, 6.78, 21.982], [2.99, 6.518, 16.375], [2.621, 8.883, 18.392], [2.09, 1.529, 23.081], [0.794, -0.217, 23.454], [5.484, -0.152, 15.944], [9.927, 3.28, 21.981], [9.926, 6.782, 21.981], [0.794, 6.785, 23.457], [0.84, 1.534, 21.497], [0.623, 1.236, 14.526], [10.452, -0.213, 19.711], [2.779, 4.95, 15.26], [6.114, 5.089, 19.435], [3.563, 8.529, 21.693], [4.616, 5.045, 18.081], [8.788, 3.13, 17.825], [8.486, -0.221, 23.503], [1.918, 3.599, 19.0], [8.967, -0.227, 18.014], [4.906, 3.182, 19.913], [3.235, 6.777, 23.505], [3.562, 1.532, 21.692], [10.052, 3.226, 19.874], [8.812, 8.531, 21.693], [3.964, -0.176, 17.547], [3.236, 3.279, 23.506], [5.036, 8.451, 17.736], [9.926, -0.219, 21.98], [2.663, 0.344, 16.092], [6.368, 1.412, 19.38], [5.036, -0.226, 19.682], [4.675, -0.219, 21.98], [6.044, -0.216, 23.454], [0.841, 5.035, 21.498], [8.812, 1.531, 21.691], [6.044, 6.783, 23.456], [0.86, 8.374, 19.252], [0.84, 8.533, 21.497], [7.568, 8.784, 17.628], [8.615, -0.325, 15.835], [7.341, 5.029, 23.082], [6.091, 8.533, 21.498], [4.878, 6.885, 19.903], [7.677, 1.354, 17.813], [8.486, 3.279, 23.505], [0.932, 1.695, 19.348], [0.241, 7.527, 12.582], [3.238, 6.654, 11.654], [9.578, 3.238, 14.336], [9.94, 4.839, 17.756], [7.308, 6.164, 13.175], [6.982, 9.28, 15.912], [6.697, 7.312, 9.422], [2.102, 1.89, 15.163], [3.611, 3.265, 16.256], [0.362, 9.504, 15.01], [8.698, 6.633, 16.749], [10.323, 8.674, 17.57], [7.323, 3.486, 19.165], [4.188, 4.626, 13.829], [5.087, 1.633, 17.798], [9.586, 5.94, 14.377], [1.287, 3.632, 15.337], [5.88, 2.27, 15.451]]}, "run_times": ["melt and quench of 2 cells with the learned potential PET-MAD, 64 runs (162 atoms): 2,042 to 5,028 s each on 4 vCPUs (AMD EPYC, Intel Xeon).", "r²SCAN relaxation, 128 runs (162 atoms): 118 to 1,230 s each on 16 vCPUs (AMD EPYC, Intel Xeon).", "HSE06 single point, 4 runs (162 atoms): 370 to 527 s each on 16 vCPUs (AMD EPYC)."]}